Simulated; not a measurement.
{"material": "amorphous SiO₂/largely crystalline HfO₂ with an oxide layer of 50% Nb and 50% Tm", "family": "dipole layers between amorphous silica and largely crystalline hafnia", "design": {"dopant": "Tm", "codopant": "Nb", "share": 50}, "added_cations_1e14_per_cm2": {"Nb": 3.63, "Tm": 3.63}, "method": "Learned potentials made this structure. NEP89 quenched the two films, and PET-MAD relaxed them, and then, with every mass set to 25 u, melted the middle of the stack at 5000 K, held it at 3200 K for 4.5 ps, cooled it to 1400 K in 9 ps and then to 100 K, and relaxed it. r²SCAN in our DFT code at 500 eV (PAW, Γ point, dipole correction) then relaxed it for up to 12 steps, towards 0.12 eV/Å. Atoms tagged 0 stayed where the potentials put them, and those tagged 2 moved as one body. The undoped stacks' and crystalline oxides' values were calculated beforehand in our DFT code, with the same PAW files. A threshold shift is the vacuum step of a blank, which is the same stack with a layer of HfO₂, less this stack's. The learned potential is poor for open 4f shells, so it melted Lu in place of Tm, and only the DFT relaxation tells the two apart. There Tm is trivalent, with its 4f electrons held in the core, so their levels are left out of the gap.", "check_against_measurements": "This method missed its check: for six elements, differences between mean shifts were 0.32 V off, where 0.25 was allowed and predicting no change gives 0.44. That supports a large change's direction, and not its size. The other quantities are unchecked. No measured shift was compared for Nb. No measured shift was compared for Tm.", "limits": "There is no silicon channel, gate metal or fixed charge, and the layer was put at the interface by hand. The potentials have no explicit long-range electrostatics. PET-MAD's energies favour large dipoles more than r²SCAN's do, so it probably exaggerates differences between layers. The slab's free faces can set its gap. The melt's height is fixed by an assumed volume for each oxide, which the added thickness mostly repeats.", "note": "This is one small glass. Its step scatters from glass to glass by 0.6 to 1.2 V, depending on the layer, so only the mean of many is a prediction. A state's shares are as our DFT code divides it among the atoms, and another division would give other shares.", "caution": "Some of these results are doubtful; see the notes after them.", "zero_of_the_shifts": "The blank only adds HfO₂ to HfO₂, which should shift nothing, yet its vacuum step lies 0.26 ± 0.05 V from that of the stack with no layer, for an unknown cause. So the zero of these shifts is unsure by about that much, and those from the blank were mostly more negative than the measured ones. This layer's mean shift is negative from the blank and positive from the stack with no layer, so the calculation doesn't show which way it moves a threshold.", "threshold_shift_of_all_cells_V": {"mean": -0.153, "standard_error": 0.073, "cells": 128, "mean_from_the_stack_with_no_layer": 0.112}, "r2SCAN": {"vacuum_step_hafnia_less_silica_eV": -0.951, "slab_gap_eV": 3.179, "highest_filled_state_shares": {"O": 0.96, "Si": 0.0, "Hf": 0.04, "Tm": 0.0, "Nb": 0.0}, "lowest_empty_state_shares": {"O": 0.32, "Si": 0.0, "Hf": 0.07, "Tm": 0.02, "Nb": 0.6}, "threshold_shift_V": -0.066, "largest_force_left_eV_per_angstrom": 0.096, "dopants": {"Nb": {"effective_coordination_number": 5.02, "oxygen_bond_angstrom": 1.949, "share_of_its_oxygens_on_Si": 0.18, "share_of_its_oxygens_on_Hf": 0.86}, "Tm": {"effective_coordination_number": 5.09, "oxygen_bond_angstrom": 2.202, "share_of_its_oxygens_on_Si": 0.43, "share_of_its_oxygens_on_Hf": 0.52}}, "Si_O_Si_bridges": 42, "oxygens_on_one_Si": 12, "O_O_bonds": 0}, "structure_from_the_learned_potentials": {"cell_angstrom": [10.5, 10.5, 30.0], "elements": "O Si O O O Si Si Si Si O O Si O O O O Si O O O O O O Si O Si O O O O O Si O O O O Si O O Si O O Si O Si Si O O O Si Si Si Si O Si Si O Si O O O Si Si O O O O O O O O O O Hf O O O Hf Hf Hf O O O Hf O O O O Hf Hf Hf Hf O Hf Hf O O O O O Hf Hf O O O Hf Hf Hf O O O O O O O Hf O O O O O O O Hf O O Hf Hf Hf O O Hf O O O O Hf O O O O O O Hf O O Tm Nb O Nb Tm Tm O O O O O O Nb O O Nb O O O Tm O O", "tags": "100111011111110000011000110101110111101010111000010100011101000001110001222211122121211111112122112221212221222211121112211212122111221122112212111111111111111111111111", "positions_angstrom": [[6.807, 0.08, 12.012], [4.524, 10.298, 6.128], [1.972, 4.996, 6.674], [3.054, 10.364, 10.092], [2.63, 3.492, 11.117], [5.963, 3.434, 11.837], [3.104, 3.962, 7.245], [8.172, 6.812, 11.335], [6.969, 9.667, 10.726], [1.034, 8.733, 10.396], [7.225, 5.601, 15.212], [1.631, 10.164, 10.854], [5.232, 2.054, 12.125], [7.308, 3.362, 10.903], [4.598, 0.019, 7.766], [3.506, 0.895, 5.465], [0.924, 6.164, 7.14], [7.426, 4.479, 6.522], [9.435, 8.549, 8.838], [2.378, 7.797, 13.104], [8.235, 10.443, 10.023], [1.912, 10.171, 7.07], [0.801, 6.593, 8.709], [9.848, 1.529, 6.473], [8.131, 6.084, 12.785], [7.703, 4.902, 13.807], [3.828, 8.836, 5.904], [5.39, 2.34, 16.685], [4.62, 3.964, 6.578], [0.876, 2.642, 12.845], [3.133, 6.077, 11.112], [0.03, 7.67, 9.68], [3.237, 8.404, 8.423], [1.93, 5.052, 13.146], [6.438, 4.058, 13.257], [8.185, 3.47, 16.843], [5.625, 0.675, 12.912], [7.57, 10.186, 7.722], [7.399, 0.531, 16.589], [2.565, 8.672, 6.949], [9.593, 0.852, 13.349], [9.697, 3.078, 6.879], [5.667, 3.058, 18.123], [7.509, 8.261, 11.314], [3.014, 6.387, 12.76], [2.15, 1.126, 6.348], [9.974, 0.565, 7.786], [9.91, 5.659, 6.756], [6.497, 2.114, 7.109], [3.509, 4.664, 10.363], [7.138, 0.727, 6.538], [0.348, 1.126, 12.435], [8.919, 4.444, 7.227], [8.658, 4.427, 8.846], [4.135, 9.626, 9.051], [7.322, 4.481, 9.725], [5.55, 9.408, 9.882], [2.27, 3.478, 12.694], [6.092, 4.233, 8.724], [1.635, 10.473, 12.549], [2.488, 2.455, 7.244], [8.942, 10.105, 8.604], [6.124, 3.7, 7.18], [1.508, 7.546, 6.466], [8.492, 1.073, 5.693], [7.244, 5.956, 10.338], [0.461, 0.851, 10.782], [9.716, 6.86, 10.825], [3.309, 4.565, 8.71], [6.03, 0.002, 5.592], [0.724, 1.404, 5.616], [4.984, 4.386, 10.984], [3.546, 2.725, 22.717], [5.296, 3.842, 22.998], [0.049, 5.252, 22.516], [5.289, 5.213, 24.467], [3.544, 8.07, 19.536], [6.74, 0.387, 20.294], [6.979, 4.997, 20.369], [7.049, 1.259, 24.108], [7.047, 0.002, 22.526], [8.696, 1.215, 20.284], [1.795, 10.463, 24.48], [3.528, 2.79, 15.808], [7.044, 7.976, 22.709], [5.336, 9.328, 20.768], [1.58, 9.218, 20.765], [10.179, 3.313, 18.879], [0.226, 7.791, 15.983], [1.534, 7.831, 19.144], [0.054, 4.808, 20.188], [3.451, 10.129, 20.057], [3.534, 5.253, 22.516], [8.896, 2.019, 18.191], [8.8, 3.841, 23.001], [8.793, 5.216, 24.468], [2.029, 9.754, 18.258], [5.291, 3.935, 20.888], [8.802, 10.463, 24.478], [5.297, 10.464, 24.481], [5.294, 9.094, 23.008], [3.479, 2.843, 20.415], [3.543, 0.001, 22.524], [1.982, 7.148, 16.56], [0.049, 2.726, 22.719], [3.54, 6.504, 24.102], [1.797, 3.843, 23.005], [0.051, 0.332, 20.512], [0.048, 0.004, 22.52], [0.042, 7.978, 22.712], [5.3, 2.406, 24.527], [1.789, 7.656, 24.531], [8.741, 4.154, 20.946], [6.746, 6.95, 20.079], [2.08, 1.241, 20.297], [3.548, 1.256, 24.108], [6.38, 4.525, 18.374], [3.85, 0.685, 15.514], [7.277, 9.348, 19.055], [1.799, 2.406, 24.535], [5.294, 7.654, 24.53], [4.345, 4.693, 16.174], [7.123, 7.086, 17.429], [7.041, 6.506, 24.097], [1.964, 5.725, 18.837], [7.039, 5.252, 22.512], [5.511, 8.086, 18.819], [8.794, 9.094, 23.004], [0.048, 1.255, 24.108], [4.073, 3.324, 18.568], [4.442, 6.834, 17.462], [8.686, 7.837, 19.363], [7.05, 2.727, 22.714], [8.79, 7.656, 24.528], [9.194, 9.168, 20.802], [1.773, 3.894, 20.877], [1.792, 9.094, 23.005], [3.542, 7.977, 22.717], [4.414, 10.17, 12.91], [9.965, 1.492, 16.381], [1.793, 5.214, 24.478], [8.798, 2.406, 24.534], [8.68, 5.671, 18.99], [0.042, 6.508, 24.101], [10.487, 6.873, 14.344], [1.888, 4.355, 16.12], [8.365, 1.698, 14.895], [1.033, 0.45, 17.042], [3.241, 2.916, 13.847], [2.925, 5.602, 17.204], [2.932, 9.553, 14.097], [0.272, 4.872, 14.705], [6.318, 1.004, 14.356], [6.756, 2.053, 18.897], [10.163, 8.198, 17.959], [10.253, 0.421, 18.523], [2.138, 1.875, 17.009], [5.35, 8.884, 15.516], [5.581, 0.084, 16.261], [4.936, 10.007, 18.09], [0.045, 6.877, 20.145], [8.071, 5.374, 17.157], [8.915, 3.876, 14.157], [1.023, 9.67, 15.577], [4.761, 1.235, 20.366], [5.379, 6.666, 15.462], [9.759, 5.844, 16.506], [4.328, 6.24, 13.686]]}, "structure_after_r2SCAN": {"cell_angstrom": [10.5, 10.5, 30.0], "elements": "O Si O O O Si Si Si Si O O Si O O O O Si O O O O O O Si O Si O O O O O Si O O O O Si O O Si O O Si O Si Si O O O Si Si Si Si O Si Si O Si O O O Si Si O O O O O O O O O O Hf O O O Hf Hf Hf O O O Hf O O O O Hf Hf Hf Hf O Hf Hf O O O O O Hf Hf O O O Hf Hf Hf O O O O O O O Hf O O O O O O O Hf O O Hf Hf Hf O O Hf O O O O Hf O O O O O O Hf O O Tm Nb O Nb Tm Tm O O O O O O Nb O O Nb O O O Tm O O", "tags": "100111011111110000011000110101110111101010111000010100011101000001110001222211122121211111112122112221212221222211121112211212122111221122112212111111111111111111111111", "positions_angstrom": [[6.709, 0.08, 11.974], [4.524, 10.298, 6.128], [1.972, 4.996, 6.674], [3.032, 10.386, 10.041], [2.518, 3.46, 10.998], [5.821, 3.401, 11.727], [3.104, 3.962, 7.245], [8.121, 6.82, 11.249], [6.955, 9.664, 10.704], [1.039, 8.72, 10.373], [7.09, 5.503, 15.015], [1.605, 10.174, 10.787], [5.091, 1.996, 11.855], [7.242, 3.456, 10.902], [4.598, 0.019, 7.766], [3.506, 0.895, 5.465], [0.924, 6.164, 7.14], [7.426, 4.479, 6.522], [9.435, 8.549, 8.838], [2.113, 7.668, 13.114], [8.227, 10.448, 10.021], [1.912, 10.171, 7.07], [0.801, 6.593, 8.709], [9.848, 1.529, 6.473], [7.935, 5.971, 12.611], [7.533, 4.789, 13.622], [3.828, 8.836, 5.904], [5.087, 2.19, 16.448], [4.62, 3.964, 6.578], [0.722, 2.622, 12.732], [2.937, 6.07, 11.034], [0.023, 7.662, 9.679], [3.237, 8.404, 8.423], [1.829, 4.959, 13.072], [6.232, 3.916, 13.207], [7.778, 3.248, 16.468], [5.398, 0.632, 12.717], [7.57, 10.186, 7.722], [7.127, 0.461, 16.427], [2.565, 8.672, 6.949], [9.409, 0.832, 13.112], [9.697, 3.078, 6.879], [5.288, 2.957, 17.858], [7.509, 8.284, 11.333], [2.832, 6.324, 12.682], [2.15, 1.126, 6.348], [9.974, 0.565, 7.786], [9.91, 5.659, 6.756], [6.497, 2.114, 7.109], [3.403, 4.675, 10.331], [7.138, 0.727, 6.538], [0.22, 1.097, 12.288], [8.919, 4.444, 7.227], [8.658, 4.427, 8.846], [4.135, 9.626, 9.051], [7.312, 4.538, 9.697], [5.546, 9.376, 9.861], [2.144, 3.41, 12.562], [6.092, 4.233, 8.724], [1.518, 10.471, 12.474], [2.488, 2.455, 7.244], [8.942, 10.105, 8.604], [6.124, 3.7, 7.18], [1.508, 7.546, 6.466], [8.492, 1.073, 5.693], [7.21, 6.066, 10.158], [0.433, 0.85, 10.639], [9.688, 6.848, 10.809], [3.309, 4.565, 8.71], [6.03, 0.002, 5.592], [0.724, 1.404, 5.616], [4.871, 4.442, 10.962], [3.028, 2.513, 22.375], [4.778, 3.629, 22.656], [-0.469, 5.039, 22.174], [4.771, 5.0, 24.125], [3.136, 7.96, 19.265], [6.254, 0.238, 19.967], [6.495, 4.836, 20.059], [6.53, 1.046, 23.765], [6.528, -0.21, 22.184], [8.226, 0.964, 19.928], [1.276, 10.25, 24.137], [3.258, 2.674, 15.626], [6.525, 7.763, 22.366], [4.872, 9.191, 20.47], [1.098, 9.015, 20.44], [9.661, 3.174, 18.516], [-0.027, 7.621, 15.724], [1.19, 7.589, 18.779], [-0.486, 4.587, 19.906], [2.943, 9.999, 19.788], [3.016, 5.04, 22.174], [8.44, 1.767, 17.86], [8.281, 3.628, 22.659], [8.274, 5.003, 24.126], [1.665, 9.625, 17.987], [4.784, 3.774, 20.533], [8.283, 10.25, 24.136], [4.778, 10.251, 24.139], [4.775, 8.881, 22.666], [2.975, 2.713, 20.052], [3.025, -0.211, 22.182], [1.623, 6.979, 16.578], [-0.47, 2.513, 22.376], [3.021, 6.291, 23.76], [1.278, 3.63, 22.662], [-0.424, 0.053, 20.171], [-0.471, -0.209, 22.178], [-0.476, 7.765, 22.369], [4.782, 2.193, 24.185], [1.27, 7.444, 24.189], [8.215, 3.902, 20.624], [6.267, 6.779, 19.766], [1.584, 1.077, 19.979], [3.029, 1.044, 23.765], [6.011, 4.403, 18.051], [3.56, 0.57, 15.333], [6.841, 9.184, 18.758], [1.28, 2.193, 24.193], [4.776, 7.441, 24.187], [4.148, 4.596, 15.913], [6.982, 6.921, 17.122], [6.523, 6.294, 23.755], [1.943, 5.56, 18.721], [6.52, 5.039, 22.17], [5.08, 7.991, 18.629], [8.276, 8.881, 22.662], [-0.47, 1.042, 23.766], [3.652, 3.258, 18.181], [4.189, 6.754, 17.214], [8.262, 7.648, 18.931], [6.532, 2.514, 22.372], [8.271, 7.443, 24.186], [8.745, 8.912, 20.448], [1.243, 3.674, 20.548], [1.274, 8.881, 22.663], [3.023, 7.764, 22.375], [4.211, 10.101, 12.657], [9.65, 1.341, 16.056], [1.274, 5.001, 24.136], [8.279, 2.194, 24.192], [8.244, 5.498, 18.794], [-0.476, 6.295, 23.759], [10.207, 6.586, 14.165], [1.698, 4.198, 15.967], [8.069, 1.641, 14.62], [0.688, 0.294, 16.749], [3.125, 2.778, 13.654], [2.75, 5.412, 17.055], [2.847, 9.428, 14.006], [0.09, 4.612, 14.539], [5.986, 0.951, 14.205], [6.324, 1.965, 18.68], [9.771, 8.083, 17.602], [9.851, 0.255, 18.188], [1.784, 1.725, 16.724], [5.006, 8.808, 15.286], [5.292, 0.001, 16.075], [4.604, 9.962, 17.842], [-0.304, 6.618, 19.699], [7.856, 5.126, 16.911], [8.724, 3.731, 13.902], [0.782, 9.482, 15.316], [4.249, 1.113, 20.035], [5.227, 6.557, 15.301], [9.572, 5.549, 16.368], [4.214, 6.226, 13.492]]}, "notes_on_the_results": {"known_limit": "Where our DFT code holds a lanthanide's 4f shell in the core, it uses pslibrary's PAW files with an added f projector. That projector was set by agreement with VASP, so a repeat in VASP isn't wholly independent. "}, "run_times": ["melt and quench of 2 cells with the learned potential PET-MAD, 64 runs (168 atoms): 2,195 to 6,364 s each on 4 vCPUs (AMD EPYC, Intel Xeon).", "r²SCAN relaxation in our DFT code, 128 runs (168 atoms): 156 to 834 s each on 16 vCPUs (AMD EPYC, Intel Xeon).", "HSE06 single point in our DFT code, 4 runs (168 atoms): 662 to 961 s each on 16 vCPUs (AMD EPYC)."]}